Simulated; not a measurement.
{"series": "Guests put into the same voids of amorphous Ti₃₈B₂₅N₃₇, in which only the guest changes", "guest": "P", "host": "amorphous Ti₃₈B₂₅N₃₇", "what": "One extra P atom, put in turn into each cell's roomiest void and the roomiest that lies 4.5 Å or more from that, and the lowest way that was found out of the place in which it comes to rest. That can be the site of a host atom, which it has pushed away. These are single hops, often uphill or with neighbours moving too, and not a path across the film.", "method": "Plane-wave PAW DFT in our DFT code, in neutral cells at the host's own lattice, with a Gaussian smearing of 0.1 eV and no vibrational terms. r²SCAN relaxed the atoms to about 0.025 eV/Å, and ran climbing-image elastic bands to 0.06, at the one k-point (¼, ¼, ¼) and without the program's default test that a top has only one unstable direction. Its energies are single points with a search for lower electronic states, on a shifted 2×2×2 mesh, with a smooth cutoff centred on 510 eV, and are extrapolated to no smearing. PBEsol and RPBE have the same structures, scaled to the host's volume in that functional, with no relaxation or search of their own, so a very low barrier can come out negative. They start from r²SCAN's state, or for a foreign guest from V to Ni afresh, with a moment on it.", "search": "The learned potential PET-MAD-S 1.6 let the guest fall, up to six times, to any lower state that it found within 2 Å or behind a barrier under 0.3 eV. It then pulled it in up to 16 directions until it rested in a well 2 Å or more away, and relaxed up to six of those paths. r²SCAN ran up to four of the lowest. From r²SCAN's start, another learned potential then made bands to up to 32 points around the guest, and r²SCAN ran up to three of the lowest. Where r²SCAN met a lower start, both searches proposed again from there, for up to six rounds in all. r²SCAN's lowest band from the last start that moves the guest 1.8 Å or more is given, with any that ends in a well preferred.", "definitions": "The solution energy is the cell's with the guest, less the host's and that of an atom of the guest's element. Where the host relaxed to a lower state once the guest was taken out, that state is the reference (host_settled_by_eV). The barrier is the path's top over its start, and the top over the element is the sum of those two. Any settling of the glass along the path counts in its top and end. An element's reference is its crystal, relaxed in each functional: black P, which swells by over 30% in RPBE. A rate is (kT/h) exp(−barrier/kT), with that prefactor assumed, for a guest that is already at the start. It ignores the hop back, and so is no rate of diffusion. Neighbours lie within 0.45 Å of the sum of the two covalent radii. Charges and volumes are Bader's, and are null where the program warned of unstable basins at or beside the guest, and for Be, whose charges proved erratic. Moments are Hirshfeld's, and in a host that is otherwise no magnet a small one on the cell alone may be an artefact. atoms_near lists those within 3.6 Å of the guest, by their x, y and z from it in Å. band is at the one k-point, and gives each image's distance of the guest from its start in Å, and its energy in eV. Of the other bands, an unfinished one was usually stopped as too high, so its top is no saddle, and one to no well ends under 0.05 eV below its top. band's_warnings are the program's own codes. estimated_change_at_a_relaxed_volume_eV comes from the pressures and the bulk modulus, and isn't included in any value.", "lab_check": "This missed its check. It rests on three loose measurements of Cu's activation energy, with a mark of 25% on average. The last probably includes the energy of solution, and our mean top over the element is 58% under it. We found no value that we could use for amorphous Ta–N, Ta–Si–N, Ti–Si–N, W–N or a carbide. In 32 scored cases in metallic glasses the same barrier was on average 53% off, and too low in all. So these single hops' barriers and rates shouldn't be taken for those of long-range diffusion. No solution energy was checked.", "known_errors": "Sites differ, so in nitrides and carbides a case's mean solution energy has a standard error of about 0.24 eV (34% of its typical size), and its mean barrier one of 0.23 eV (18%). In other hosts those are 0.16 eV (26%) and 0.18 eV (16%). A missed path leaves a barrier too high, and a missed site leaves a solution energy too high and usually its barrier too low. A settling of the glass that no run exposed counts as binding, and leaves a solution energy too low. The later rounds of the search lowered the first round's top by over 0.1 eV in 161 of 791 voids. In 5% of hops the motion across the top is chiefly the host's, so the barrier of the guest's own step may differ. In 15 cases, a search twice as hard from another seed moved 90 solution energies by a mean of 0.24 eV (31% of their mean size): 22 down and 14 up by over 0.1 eV, and at worst by 2.0. It moved 88 barriers by a mean of 0.29 eV (22% of their mean size): 22 down and 24 up by over 0.1 eV, and at worst by 2.5. It moved those 15 cases' mean barriers by a mean of 0.16 eV (12% of their mean size). Going from the one k-point to the mesh moved 1309 barriers of voids and vacancies by a mean of 0.05 eV (5% of their mean size), and a 3×3×3 mesh then moved 16 voids' barriers by a mean of 0.02 eV (1% of their mean size). VASP's r²SCAN, on the same structures, differed from 23 barriers by a mean of 0.005 eV (0.5% of their mean size). The test of a top's order left 13 voids' barriers unchanged, 12 of them in metallic glasses. Three more, in trial cells of nitrides, gave no comparison, as the repeat found a lower start. No larger cell was tried.", "the_host": {"cells": "3 periodic cells with no surface, chosen from four or five for a low energy and no strong Bragg peak, though so small a cell can be partly ordered or demixed. Learned potentials quenched them from the melt (NEP89, under 1 GPa, at about 7 and 8 K/ps; PET-MAD-S 1.6 at about 300 K/ps), with springs to keep hot anions from pairing. The learned PET-MAD-S 1.6 annealed each briefly and kept whichever of 400 or more local disturbances, swaps of unlike atoms among them, lowered it, and r²SCAN relaxed it to about zero stress. Such a glass can still settle further, and a deposited film can be more porous, less pure or crystalline.", "atoms_in_a_cell": {"B": 30, "N": 45, "Ti": 45}, "in_r²SCAN_without_spin": {"density_g_cm3": 4.27, "one_cell's_rough_bulk_modulus_GPa": 180, "states_at_the_Fermi_level_per_eV_and_atom": 0.31, "mean_Bader_charges_e": {"B": 0.27, "N": -1.88, "Ti": 1.7}}}, "over_the_voids": {"solution_energy_eV": {"count": 6, "r²SCAN's_range": [-0.85, 1.82], "r²SCAN's_standard_error": 0.38, "methods'_agreement_beyond_0.05_eV": {"on_each_member's_sign": {"agree": 5, "disagree": 1}, "on_each_pair's_order": {"agree": 14, "disagree": 0, "too_close_to_tell": 1}}}, "barrier_eV": {"count": 6, "r²SCAN's_range": [2.44], "r²SCAN's_standard_error": 0.24, "methods'_agreement_beyond_0.05_eV": {"on_each_member's_sign": {"agree": 6, "disagree": 0}, "on_each_pair's_order": {"agree": 13, "disagree": 1, "too_close_to_tell": 1}}}, "top_over_the_element_eV": {"count": 6, "r²SCAN's_range": [0.68, 3.09], "r²SCAN's_standard_error": 0.35, "methods'_agreement_beyond_0.05_eV": {"on_each_member's_sign": {"agree": 6, "disagree": 0}, "on_each_pair's_order": {"agree": 14, "disagree": 1}}}}, "voids": [{"cell": 1, "doubts": ["Some of these results are doubtful; see the notes after them."], "solution_energy_eV": {"r²SCAN": 0.32, "PBEsol": -0.05, "RPBE": 0.27}, "barrier_eV": {"r²SCAN": 1.52, "PBEsol": 1.58, "RPBE": 1.49}, "top_over_the_element_eV": {"r²SCAN": 1.84, "PBEsol": 1.53, "RPBE": 1.76}, "end_over_start_eV": {"r²SCAN": 0.16, "PBEsol": 0.15, "RPBE": 0.12}, "log10_of_the_hop's_rate_per_s": {"100 °C": {"r²SCAN": -7.6, "PBEsol": -8.5, "RPBE": -7.2, "spread": 1.3}, "400 °C": {"r²SCAN": 1.8, "PBEsol": 1.3, "RPBE": 2.0, "spread": 0.7}}, "in_r²SCAN": {"start's_distance_from_the_void_Å": 3.4, "at_the_start": {"neighbours": {"B": {"count": 3, "shortest_Å": 1.94, "mean_Å": 2.02}, "Ti": {"count": 5, "shortest_Å": 2.49, "mean_Å": 2.79}}, "charge_e": -1.02, "volume_Å³": 18.7, "moment_μB": 0.0, "cell's_moment_μB": 0.3}, "host_atoms_displaced_over_1_Å_at_the_start": {"B": 1, "N": 2}, "rise_in_the_cell's_pressure_on_insertion_GPa": 1.43, "estimated_change_at_a_relaxed_volume_eV": {"solution_energy": -0.05, "barrier": -0.11}, "at_the_top": {"neighbours": {"B": {"count": 2, "shortest_Å": 1.79, "mean_Å": 1.99}, "Ti": {"count": 5, "shortest_Å": 2.34, "mean_Å": 2.67}}, "charge_e": -1.32, "volume_Å³": 21.3, "moment_μB": 0.0, "cell's_moment_μB": 0.5}, "moving_most_across_the_top": "the guest", "at_the_end": {"neighbours": {"B": {"count": 3, "shortest_Å": 1.98, "mean_Å": 2.04}, "Ti": {"count": 2, "shortest_Å": 2.41, "mean_Å": 2.43}}, "charge_e": -0.74, "volume_Å³": 21.5, "moment_μB": 0.0, "cell's_moment_μB": 0.4}, "jump_Å": 2.43, "neighbours_left_behind": 5, "other_atoms_that_moved_over_1_Å": ["N 2.0", "B 1.7", "Ti 1.6"], "band": [[0.0, 0.01], [0.2, 0.29], [1.6, 1.49], [2.0, 0.29], [2.1, -0.38], [2.0, 0.87], [2.4, 0.19]], "band's_warnings": ["neb_end_point"], "other_bands'_tops_eV": ["1.82", "1.77 (unfinished)", "2.59 (unfinished)", "2.59 (unfinished)"], "moved_with_spin": false, "rise_in_the_cell's_pressure_from_start_to_top_GPa": 1.24}, "notes_on_the_results": {"doubts": ["Between its ends the band dips 0.4 eV below both, so the barrier isn't that of leaving the lowest state on the way."]}}, {"cell": 1, "took_the_site_of_a_host_atom": "Ti", "solution_energy_eV": {"r²SCAN": -0.85, "PBEsol": -0.91, "RPBE": -0.58}, "barrier_eV": {"r²SCAN": 1.53, "PBEsol": 1.27, "RPBE": 1.39}, "top_over_the_element_eV": {"r²SCAN": 0.68, "PBEsol": 0.36}, "end_over_start_eV": {"r²SCAN": 1.22, "PBEsol": 0.89, "RPBE": 1.05}, "log10_of_the_hop's_rate_per_s": {"100 °C": {"r²SCAN": -7.7, "PBEsol": -4.2, "RPBE": -5.9, "spread": 3.5}, "400 °C": {"r²SCAN": 1.7, "PBEsol": 3.7, "RPBE": 2.7, "spread": 2.0}}, "in_r²SCAN": {"start's_distance_from_the_void_Å": 2.1, "at_the_start": {"neighbours": {"B": {"count": 1, "shortest_Å": 1.94, "mean_Å": 1.94}, "Ti": {"count": 3, "shortest_Å": 2.43, "mean_Å": 2.49}}, "charge_e": -0.95, "volume_Å³": 23.9, "moment_μB": 0.0}, "host_atoms_displaced_over_1_Å_at_the_start": {"B": 4, "N": 1, "Ti": 3}, "rise_in_the_cell's_pressure_on_insertion_GPa": 0.74, "estimated_change_at_a_relaxed_volume_eV": {"solution_energy": -0.01, "barrier": 0.01}, "at_the_top": {"neighbours": {"B": {"count": 1, "shortest_Å": 1.97, "mean_Å": 1.97}, "Ti": {"count": 1, "shortest_Å": 2.27, "mean_Å": 2.27}}, "charge_e": -0.56, "volume_Å³": 22.3, "moment_μB": 0.0}, "moving_most_across_the_top": "the guest", "at_the_end": {"neighbours": {"B": {"count": 1, "shortest_Å": 1.9, "mean_Å": 1.9}, "N": {"count": 1, "shortest_Å": 1.66, "mean_Å": 1.66}, "Ti": {"count": 4, "shortest_Å": 2.26, "mean_Å": 2.69}}, "charge_e": 0.17, "volume_Å³": 17.7, "moment_μB": 0.0}, "jump_Å": 2.42, "neighbours_left_behind": 3, "other_atoms_that_moved_over_1_Å": [], "band": [[0.0, 0.0], [0.1, 0.31], [0.4, 0.69], [1.1], [1.6, 1.65], [1.6, 1.63], [1.9, 1.6], [2.4, 1.6], [2.4, 1.24]], "other_bands'_tops_eV": ["1.71", "1.71", "1.77", "2.36 (unfinished)", "2.62 (unfinished)"], "moved_with_spin": false, "rise_in_the_cell's_pressure_from_start_to_top_GPa": -0.29}}, {"cell": 2, "solution_energy_eV": {"PBEsol": 0.16, "RPBE": 0.8}, "barrier_eV": {"PBEsol": 1.5, "RPBE": 1.09}, "top_over_the_element_eV": {"PBEsol": 1.66, "RPBE": 1.89}, "end_over_start_eV": {"r²SCAN": 0.92, "PBEsol": 1.32}, "log10_of_the_hop's_rate_per_s": {"100 °C": {"r²SCAN": -3.9, "PBEsol": -7.3, "RPBE": -1.8, "spread": 5.5}, "400 °C": {"r²SCAN": 3.8, "PBEsol": 1.9, "RPBE": 5.0, "spread": 3.1}}, "in_r²SCAN": {"start's_distance_from_the_void_Å": 0.5, "at_the_start": {"neighbours": {"N": {"count": 1, "shortest_Å": 1.73, "mean_Å": 1.73}, "Ti": {"count": 5, "shortest_Å": 2.47, "mean_Å": 2.56}}, "charge_e": -0.13, "volume_Å³": 16.1, "moment_μB": 0.0, "cell's_moment_μB": 0.5}, "host_atoms_displaced_over_1_Å_at_the_start": {}, "rise_in_the_cell's_pressure_on_insertion_GPa": 0.66, "estimated_change_at_a_relaxed_volume_eV": {"solution_energy": -0.01, "barrier": -0.08}, "at_the_top": {"neighbours": {"B": {"count": 1, "shortest_Å": 2.0, "mean_Å": 2.0}, "Ti": {"count": 5, "shortest_Å": 2.32, "mean_Å": 2.56}}, "charge_e": -1.17, "volume_Å³": 20.8, "moment_μB": 0.0, "cell's_moment_μB": 0.5}, "moving_most_across_the_top": "the guest", "at_the_end": {"neighbours": {"B": {"count": 1, "shortest_Å": 1.87, "mean_Å": 1.87}, "Ti": {"count": 5, "shortest_Å": 2.38, "mean_Å": 2.52}}, "charge_e": -1.37, "volume_Å³": 20.7, "moment_μB": 0.0}, "jump_Å": 2.93, "neighbours_left_behind": 5, "other_atoms_that_moved_over_1_Å": ["N 2.8", "B 1.2"], "band": [[0.0, 0.0], [0.2, 0.4], [0.8, 0.86], [1.2, 0.41], [1.4, 0.2], [1.4, 0.45], [1.5, 1.1], [1.6, 1.24], [2.1, 0.98], [2.9, 0.84], [2.9, 0.97]], "band's_warnings": ["neb_end_point"], "other_bands'_tops_eV": ["1.70 (unfinished)", "1.71 (unfinished)", "2.72 (unfinished)"], "moved_with_spin": false, "rise_in_the_cell's_pressure_from_start_to_top_GPa": 1.43}}, {"cell": 2, "solution_energy_eV": {"r²SCAN": 1.82}, "barrier_eV": {"PBEsol": 1.06, "RPBE": 1.0}, "top_over_the_element_eV": {"r²SCAN": 2.78, "PBEsol": 2.31, "RPBE": 2.69}, "end_over_start_eV": {"r²SCAN": 0.2, "PBEsol": 0.36, "RPBE": 0.3}, "log10_of_the_hop's_rate_per_s": {"100 °C": {"r²SCAN": -0.1, "PBEsol": -1.5, "RPBE": -0.6, "spread": 1.4}, "400 °C": {"r²SCAN": 6.0, "PBEsol": 5.2, "RPBE": 5.6, "spread": 0.8}}, "in_r²SCAN": {"start's_distance_from_the_void_Å": 0.8, "at_the_start": {"neighbours": {"B": {"count": 2, "shortest_Å": 1.91, "mean_Å": 1.97}, "Ti": {"count": 5, "shortest_Å": 2.36, "mean_Å": 2.54}}, "charge_e": -0.71, "volume_Å³": 15.3, "moment_μB": 0.0}, "host_atoms_displaced_over_1_Å_at_the_start": {}, "rise_in_the_cell's_pressure_on_insertion_GPa": 1.88, "estimated_change_at_a_relaxed_volume_eV": {"solution_energy": -0.08, "barrier": -0.02}, "at_the_top": {"neighbours": {"B": {"count": 1, "shortest_Å": 2.01, "mean_Å": 2.01}, "N": {"count": 1, "shortest_Å": 1.82, "mean_Å": 1.82}, "Ti": {"count": 5, "shortest_Å": 2.44, "mean_Å": 2.71}}, "charge_e": 0.0, "volume_Å³": 15.6, "moment_μB": 0.0}, "moving_most_across_the_top": "the guest", "at_the_end": {"neighbours": {"B": {"count": 2, "shortest_Å": 2.03, "mean_Å": 2.1}, "N": {"count": 1, "shortest_Å": 1.75, "mean_Å": 1.75}, "Ti": {"count": 5, "shortest_Å": 2.32, "mean_Å": 2.63}}, "charge_e": 0.15, "volume_Å³": 13.5, "moment_μB": 0.0}, "jump_Å": 2.49, "neighbours_left_behind": 6, "other_atoms_that_moved_over_1_Å": [], "band": [[0.0, 0.0], [0.3, 0.29], [0.8, 0.73], [1.3, 0.95], [1.9, 0.54], [2.4, 0.44], [2.5, 0.25]], "other_bands'_tops_eV": ["0.95", "1.02", "1.19 (unfinished)", "1.42 (unfinished)"], "moved_with_spin": false, "rise_in_the_cell's_pressure_from_start_to_top_GPa": 0.2}}, {"cell": 3, "barrier_eV": {"PBEsol": 0.98, "RPBE": 0.69}, "end_over_start_eV": {"PBEsol": 0.42, "RPBE": 0.2}, "log10_of_the_hop's_rate_per_s": {"100 °C": {"r²SCAN": 2.0, "PBEsol": -0.4, "RPBE": 3.5, "spread": 3.9}, "400 °C": {"r²SCAN": 7.1, "PBEsol": 5.8, "RPBE": 8.0, "spread": 2.2}}, "in_r²SCAN": {"start's_distance_from_the_void_Å": 0.7, "at_the_start": {"neighbours": {"B": {"count": 2, "shortest_Å": 1.89, "mean_Å": 2.1}, "N": {"count": 1, "shortest_Å": 1.73, "mean_Å": 1.73}, "Ti": {"count": 5, "shortest_Å": 2.37, "mean_Å": 2.7}}, "charge_e": 0.02, "volume_Å³": 13.4, "moment_μB": 0.0}, "host_atoms_displaced_over_1_Å_at_the_start": {"N": 2}, "rise_in_the_cell's_pressure_on_insertion_GPa": 1.72, "estimated_change_at_a_relaxed_volume_eV": {"solution_energy": -0.07, "barrier": -0.13}, "at_the_top": {"neighbours": {"B": {"count": 1, "shortest_Å": 1.95, "mean_Å": 1.95}, "N": {"count": 2, "shortest_Å": 1.82, "mean_Å": 2.0}, "Ti": {"count": 4, "shortest_Å": 2.26, "mean_Å": 2.4}}, "charge_e": -0.16, "volume_Å³": 14.0, "moment_μB": 0.0, "cell's_moment_μB": 0.8}, "moving_most_across_the_top": "the guest", "at_the_end": {"neighbours": {"B": {"count": 1, "shortest_Å": 2.01, "mean_Å": 2.01}, "N": {"count": 1, "shortest_Å": 1.67, "mean_Å": 1.67}, "Ti": {"count": 4, "shortest_Å": 2.34, "mean_Å": 2.41}}, "charge_e": 0.04, "volume_Å³": 13.8, "moment_μB": 0.0, "cell's_moment_μB": 0.6}, "jump_Å": 2.57, "neighbours_left_behind": 5, "other_atoms_that_moved_over_1_Å": ["N 1.1", "Ti 1.0"], "band": [[0.0, 0.0], [0.5, 0.05], [0.7, 0.62], [0.8, 0.76], [0.8, 0.27], [0.8, 0.36], [1.0, 0.47], [1.3, 0.38], [1.9], [2.3, 0.64], [2.6, 0.34]], "other_bands'_tops_eV": ["1.08 (unfinished)", "1.59 (unfinished)", "2.05 (unfinished)", "2.08 (unfinished)"], "moved_with_spin": false, "rise_in_the_cell's_pressure_from_start_to_top_GPa": 1.26}}, {"cell": 3, "took_the_site_of_a_host_atom": "N", "solution_energy_eV": {"r²SCAN": 0.65, "PBEsol": 0.54, "RPBE": 0.82}, "barrier_eV": {"r²SCAN": 2.44, "PBEsol": 2.08, "RPBE": 2.26}, "top_over_the_element_eV": {"r²SCAN": 3.09, "PBEsol": 2.62, "RPBE": 3.09}, "end_over_start_eV": {"r²SCAN": 2.26, "PBEsol": 1.85, "RPBE": 2.1}, "log10_of_the_hop's_rate_per_s": {"100 °C": {"r²SCAN": -20.1, "PBEsol": -15.2, "RPBE": -17.7, "spread": 4.9}, "400 °C": {"r²SCAN": -5.1, "PBEsol": -2.4, "RPBE": -3.8, "spread": 2.7}}, "in_r²SCAN": {"start's_distance_from_the_void_Å": 2.7, "at_the_start": {"neighbours": {"B": {"count": 2, "shortest_Å": 1.88, "mean_Å": 1.96}, "Ti": {"count": 3, "shortest_Å": 2.35, "mean_Å": 2.45}}, "charge_e": -1.12, "volume_Å³": 18.3, "moment_μB": 0.0}, "host_atoms_displaced_over_1_Å_at_the_start": {"N": 1}, "rise_in_the_cell's_pressure_on_insertion_GPa": 2.06, "estimated_change_at_a_relaxed_volume_eV": {"solution_energy": -0.09, "barrier": 0.0}, "at_the_top": {"neighbours": {"B": {"count": 1, "shortest_Å": 2.07, "mean_Å": 2.07}, "N": {"count": 1, "shortest_Å": 1.72, "mean_Å": 1.72}, "Ti": {"count": 4, "shortest_Å": 2.4, "mean_Å": 2.69}}, "charge_e": -0.01, "volume_Å³": 16.4, "moment_μB": 0.0}, "moving_most_across_the_top": "the guest", "at_the_end": {"neighbours": {"N": {"count": 1, "shortest_Å": 1.73, "mean_Å": 1.73}, "Ti": {"count": 4, "shortest_Å": 2.48, "mean_Å": 2.65}}, "charge_e": 0.0, "volume_Å³": 16.8, "moment_μB": 0.0}, "jump_Å": 2.28, "neighbours_left_behind": 3, "other_atoms_that_moved_over_1_Å": [], "band": [[0.0, 0.0], [0.3, 0.16], [0.5, 0.28], [0.9, 0.97], [1.5, 1.63], [1.7, 1.89], [2.0, 2.44], [2.3, 2.29]], "other_bands'_tops_eV": ["2.44", "2.97 (unfinished)", "3.47 (unfinished)"], "moved_with_spin": false, "rise_in_the_cell's_pressure_from_start_to_top_GPa": -0.03}}], "run_times": ["a search for paths on the learned potential PET-MAD-S 1.6 (121 atoms): 6,892 s on 16 vCPUs (AMD EPYC).", "r²SCAN relaxations and elastic bands in our DFT code, for a guest in a void, 13 runs (121 atoms): 26 to 93 s each on one H100.", "searches for saddles and their ends with a learned potential, and not DFT, 6 runs (121 atoms): 63 to 124 s each on one shared H100.", "searches for lower electronic states, and single points in r²SCAN, PBEsol and RPBE, in our DFT code, 7 runs (120 to 121 atoms): 36 to 123 s each on one H100.", "a search for paths on the learned potential PET-MAD-S 1.6 (121 atoms): 4,451 s on 4 vCPUs (AMD EPYC).", "r²SCAN relaxation of an element's crystal in our DFT code (4 atoms): 27 s on 8 vCPUs (AMD EPYC).", "PBEsol relaxation of an element's crystal in our DFT code (4 atoms): 21 s on 8 vCPUs (AMD EPYC).", "RPBE relaxation of an element's crystal in our DFT code (4 atoms): 36 s on 8 vCPUs (AMD EPYC).", "searches for lower electronic states, and single points in r²SCAN, PBEsol and RPBE, in our DFT code, 2 runs (120 atoms): 26 to 29 s each on one H200."]}